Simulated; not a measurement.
{"series": "Loss of NCMe from Hf(NCMe)Z4 as a neutral molecule, in the gas", "what_changes": "the ligand Z, which stays", "about": "These values are gathered from the members' own records, and the series may have further members that aren't given here. A pair of members is compared in the methods that have both. The methods disagree on it if two put it in opposite orders, each by more than any stated margin, and it's otherwise too close to tell if one is within that margin. Signs are counted likewise. A percentage is null where the mean size is within the margin. Agreement between methods doesn't show that they're right.", "quantities": [{"quantity": "the reaction's enthalpy at 298 K, in kJ/mol", "methods_and_checks": ["Single points, in Gaussian bases, on PBE0-D3(BJ) structures, with shared vibrational and spin–orbit terms. CCSD(T) is in a triple-zeta basis, with MP2's correction to quadruple zeta. A member may never have been made. The check that follows covers only the members that are marked as within it. On 25 measured binding enthalpies of neutral ligands (mostly CO on transition metals, and amines and ethers on group 13), ωB97M-V is off by a mean of 13 kJ/mol (12%), and misses the marks that were set beforehand."], "members": [{"member": "HfF4(NCMe) (Z = F)", "ωB97M-V": 75.8, "PBE0-D3(BJ)": 71.9, "r²SCAN-D4": 75.1, "ωB97M(2)": 77.2, "CCSD(T)": 75.8}, {"member": "HfCl4(NCMe) (Z = Cl)", "ωB97M-V": 68.0, "PBE0-D3(BJ)": 66.7, "r²SCAN-D4": 66.7, "ωB97M(2)": 69.7, "CCSD(T)": 67.2}, {"member": "Hf(NMe2)4(NCMe) (Z = NMe2, dimethylamido)", "ωB97M-V": 28.0, "PBE0-D3(BJ)": 26.1, "r²SCAN-D4": 29.2, "ωB97M(2)": 29.0, "CCSD(T)": 28.6}, {"member": "Hf(OMe)4(NCMe) (Z = OMe, methoxo)", "ωB97M-V": 27.6, "PBE0-D3(BJ)": 25.2, "r²SCAN-D4": 29.8, "ωB97M(2)": 27.8, "CCSD(T)": 26.3}], "agreement": {"margin": 4.0, "all methods": {"on_each_member's_sign": {"agree": 4, "disagree": 0}, "on_each_pair's_order": {"agree": 5, "disagree": 0, "too_close_to_tell": 1}}, "PBE0-D3(BJ) against ωB97M-V": {"on_each_member's_sign": {"agree": 4, "disagree": 0}, "on_each_pair's_order": {"agree": 5, "disagree": 0, "too_close_to_tell": 1}, "mean_difference": -2.37, "mean_absolute_difference_as_percent_of_the_mean_size": 4.8, "mean_absolute_difference_in_changes_between_members_as_percent_of_their_mean_size": 4.5}, "r²SCAN-D4 against ωB97M-V": {"on_each_member's_sign": {"agree": 4, "disagree": 0}, "on_each_pair's_order": {"agree": 5, "disagree": 0, "too_close_to_tell": 1}, "mean_difference": 0.35, "mean_absolute_difference_as_percent_of_the_mean_size": 2.7, "mean_absolute_difference_in_changes_between_members_as_percent_of_their_mean_size": 6.7}, "ωB97M(2) against ωB97M-V": {"on_each_member's_sign": {"agree": 4, "disagree": 0}, "on_each_pair's_order": {"agree": 5, "disagree": 0, "too_close_to_tell": 1}, "mean_difference": 1.08, "mean_absolute_difference_as_percent_of_the_mean_size": 2.2, "mean_absolute_difference_in_changes_between_members_as_percent_of_their_mean_size": 2.7}, "CCSD(T) against ωB97M-V": {"on_each_member's_sign": {"agree": 4, "disagree": 0}, "on_each_pair's_order": {"agree": 5, "disagree": 0, "too_close_to_tell": 1}, "mean_difference": -0.375, "mean_absolute_difference_as_percent_of_the_mean_size": 1.4, "mean_absolute_difference_in_changes_between_members_as_percent_of_their_mean_size": 3.5}}}, {"quantity": "the length of the bond that breaks, in Å", "methods_and_checks": ["Relaxed in PBE0-D3(BJ), in the DFT code. On 33 measured gas-phase bond lengths, PBE0-D3(BJ) is off by a mean of 0.009 Å (0.5%), and passes the marks that were set beforehand."], "members": [{"member": "HfF4(NCMe) (Z = F)", "PBE0-D3(BJ)": 2.408}, {"member": "HfCl4(NCMe) (Z = Cl)", "PBE0-D3(BJ)": 2.36}, {"member": "Hf(NMe2)4(NCMe) (Z = NMe2, dimethylamido)", "PBE0-D3(BJ)": 2.487}, {"member": "Hf(OMe)4(NCMe) (Z = OMe, methoxo)", "PBE0-D3(BJ)": 2.47}]}]}